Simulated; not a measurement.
{"formula": "Ti2CoRhAs2", "space_group": "Pm", "property": "effective masses", "method": {"name": "r²SCAN without spin–orbit coupling or phonons, as the bare bands' conductivity masses, averaged over each edge's carriers at 300 K", "program": "The DFT code and BoltzTraP2 26.3.1"}, "notes": ["A carrier's mass is the harmonic mean over directions.", "The distance to the next band is the least at one k-point, among the states within 0.1 eV of the edge.", "Values are capped at 50 mₑ. A heavier mass is only rough, and the interpolation's noise can make it far too light.", "Coordinates of k are in the reciprocal axes of the conventional cell.", "The remaining notes are on the crystal's structure and ground state.", "r²SCAN puts the magnetic metals Cr, Fe and Co too low in energy beside many of their compounds, so one that has been made can seem unstable, most of all where that element is among its competing phases."], "caution": "Some of these results are doubtful; see the notes after them.", "structure": {"cell": {"a": 7.015, "b": 4.027, "c": 13.42, "beta": 99.64}, "sites": [["Ti", "1a", 0, 0, 0], ["Ti", "1a", 0.2406, 0, 0.7489], ["Ti", "1a", 0.4881, 0, 0.4868], ["Ti", "1a", 0.7526, 0, 0.2481], ["Ti", "1b", 0.2358, 0.5, 0.246], ["Ti", "1b", 0.48, 0.5, 0.9934], ["Ti", "1b", 0.7389, 0.5, 0.7446], ["Ti", "1b", 0.9893, 0.5, 0.4869], ["Co", "1a", 0.0566, 0, 0.1851], ["Co", "1a", 0.2997, 0, 0.9334], ["Co", "1a", 0.8048, 0, 0.4281], ["Co", "1b", 0.3011, 0.5, 0.4268], ["Rh", "1a", 0.5505, 0, 0.6794], ["Rh", "1b", 0.052, 0.5, 0.681], ["Rh", "1b", 0.555, 0.5, 0.1831], ["Rh", "1b", 0.8036, 0.5, 0.9345], ["As", "1a", 0.1178, 0, 0.3683], ["As", "1a", 0.3564, 0, 0.1178], ["As", "1a", 0.6037, 0, 0.8719], ["As", "1a", 0.8619, 0, 0.6089], ["As", "1b", 0.1236, 0.5, 0.8731], ["As", "1b", 0.3599, 0.5, 0.6081], ["As", "1b", 0.6179, 0.5, 0.3731], ["As", "1b", 0.8788, 0.5, 0.1252]], "relaxed_in": "r²SCAN", "starting_structure": "a calculated one from the Open Quantum Materials Database"}, "values": {"electron_mass_mₑ": 3.3, "electron_masses_by_direction_mₑ": {"along a": 2.0, "along b": 2.6, "normal to the ab plane": "over 50"}, "electron_density_of_states_mass_mₑ": 3.8, "effective_density_of_conduction_states_at_300_K_per_cm3": 1.9e+20, "conduction_bottom_at": "zone-boundary point k = (0.5, 0.5, 0)", "distance_to_the_next_conduction_band_eV": 0.11, "hole_mass_mₑ": 1.2, "hole_masses_by_direction_mₑ": {"along b": 0.7, "at 4° from a": 1.1, "at 4° from the normal to the ab plane": 8.0}, "hole_density_of_states_mass_mₑ": 1.7, "effective_density_of_valence_states_at_300_K_per_cm3": 5.5e+19, "valence_top_at": "Γ", "distance_to_the_next_valence_band_eV": 0.0}, "ground_state": {"method": "r²SCAN", "program": "dft", "energy_above_hull_meV_per_atom": 17, "magnetic_order": "none"}, "notes_on_the_results": {"notes": ["Electrons, whose edge lies at the zone-boundary point k = (0.5, 0.5, 0): 1.96 mₑ along a, 2.62 along b and 130 normal to the ab plane, with a harmonic mean of 3.34. Their density-of-states mass, with all bands and valleys, is 3.81 mₑ. At the edge's own wavevector, the next band lies 0.21 eV higher. Among the states within 0.1 eV of the edge, that vertical distance falls to about 0.11 eV.", "HSE06 puts the conduction bottom at zone-boundary point k = (0.5, 0.5, −0.5), so the electrons' masses may differ from these.", "The remaining notes are on the crystal's structure and ground state.", "At its size, the gap in r²SCAN is typically 20 to 40% too narrow, by our tests, and can be under half the real one."], "on_the_method": {"known_error": "We have no test on bands as narrow as its electrons', whose masses depend strongly on the functional, and whose real carriers often hop as small polarons."}}, "run_times": {"this_property": ["r²SCAN single point with band energies, 6 runs (24 atoms, 30 k-points): from 29 s (bands at 46 k-points) to 2.5 min (bands at 320 k-points) on 16 vCPUs (AMD EPYC), summing to 10 min.", "r²SCAN single point with band energies (24 atoms, 30 k-points, bands at 1 k-point): 34 s on 4 vCPUs (AMD EPYC).", "BoltzTraP2, band interpolation and Boltzmann transport (24 atoms, 16 bands, 634 irreducible k-points): 33 s on 4 vCPUs (AMD EPYC).", "Together these used 2.8 vCPU-hours."]}}